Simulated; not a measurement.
{"formula": "Ca2Au6Ga", "space_group": "P-3m1", "property": "Bader charges", "method": {"name": "r²SCAN, with Bader's analysis of the density", "program": "our DFT code", "known_error": "In our tests on over 100 crystals, our DFT code's and VASP's mean charges of an element differed by 0.01 e in the median, and by about 0.3 e at most, in perchlorates, where our DFT code's match a calculation with all the electrons."}, "notes": ["A Bader charge is not an oxidation state: in a salt it's usually smaller, and in an alloy it also counts how the atoms share the space.", "Our own script averages the atoms' charges, and gives any maximum of the density on a bond between two like atoms of a non-metal or metalloid to those atoms.", "Electrons between the atoms, as in an electride, count as an atom's unless the density has a maximum there.", "The values leave out spin–orbit coupling."], "structure": {"cell": {"a": 6.011, "c": 5.843}, "sites": [["Ca", "2d", "1/3", "2/3", 0.1599], ["Au", "6i", 0.1773, 0.8227, 0.6888], ["Ga", "1a", 0, 0, 0]], "relaxed_in": "r²SCAN", "starting_structure": "a calculated one from the Alexandria database"}, "values": {"mean_charges_e": {"Ca": 1.48, "Au": -0.59, "Ga": 0.6}, "mean_basin_volumes_Å3": {"Ca": 13.3, "Au": 23.8, "Ga": 13.6}}, "ground_state": {"method": "r²SCAN", "program": "our DFT code", "energy_above_hull_meV_per_atom": 23, "magnetic_order": "none"}, "run_times": {"this_property": ["Our DFT code, r²SCAN single point with Bader charges (9 atoms, 576 k-points): 27 s on 4 vCPUs (AMD EPYC)."]}}